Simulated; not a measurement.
{"formula": "Cu2CdSnTe4", "space_group": "I-42m", "property": "second-order optical susceptibility", "method": {"name": "r²SCAN perturbation theory to third order, for the electrons at low frequency with the ions held, on the structure from r²SCAN+rVV10", "program": "The DFT code, with our own scripts for the figures over directions", "known_error": "The error of these figures isn't known, since our tests against measurement counted no such run."}, "notes": ["The response has local fields but no excitons, and keeps r²SCAN's own gap, which is about 0.2 eV on its k-mesh, though a mesh can miss the band edges.", "A direction in square brackets is a lattice vector's.", "The remaining notes are on the crystal's structure and ground state.", "r²SCAN+rVV10 puts Cu's and Ag's filled d levels too high, so such a compound's gap is typically 0.6 to 1.1 eV too narrow, and can close.", "With spin–orbit coupling a gap in r²SCAN+rVV10 is usually too narrow, so it needn't be nearer the real one than the gap without."], "caution": "Some of these results are doubtful; see the notes after them.", "structure": {"cell": {"a": 6.218, "c": 12.3}, "sites": [["Cu", "4d", 0, 0.5, 0.25], ["Cd", "2a", 0, 0, 0], ["Sn", "2b", 0, 0, 0.5], ["Te", "8i", 0.2479, 0.2479, 0.358]], "relaxed_in": "r²SCAN+rVV10", "starting_structure": "a calculated one from the Materials Project"}, "values": {"powder_d_pm_per_V": null, "largest_d_with_pump_and_harmonic_polarised_alike_pm_per_V": null}, "ground_state": {"method": "r²SCAN+rVV10", "program": "dft", "energy_above_hull_meV_per_atom": 12, "magnetic_order": "none"}, "notes_on_the_results": {"notes": ["This run failed a check, so its figures are only in these notes, as calculated, and aren't given as values. In r²SCAN+rVV10 the gap is only 0.19 eV, which is too small for us to rely on a response of third order. In r²SCAN+rVV10 the least direct gap is only 0.19 eV, which is too small for us to rely on a response of third order. The program's own bound on the numerical error of its third-order response, in r²SCAN, stayed over a quarter of the largest entry on the meshes that were tried.", "d = χ⁽²⁾/2 in pm/V, with x, y and z along a, b and c: d₁₄ = −855, and symmetry gives the rest.", "Kurtz and Perry's root mean square over orientations, as for a powder, is 722 pm/V. With the pump and its harmonic polarised alike, d reaches 987 pm/V, along [221].", "The electrons' refractive index at low frequency is 3.677 for light polarised across c and 3.793 along it. Miller's ratio, the powder's d over the cube of the mean susceptibility of 12.8, is 0.344 pm/V.", "The k-points, the basis and the real-space grids leave an error of up to about 100% of the largest entry of χ⁽²⁾. That is the program's own bound, whose part from the k-points was 2 to 25 times the true error in our tests. Where copper's 3d shell is filled, it lies too high in r²SCAN, which tends to make the gap far too narrow, so the electrons' response may be several times too large.", "Spin–orbit coupling, which this response leaves out, closes the crystal's calculated gap, and if it closes the real one these values don't hold."]}, "run_times": {"this_property": ["r²SCAN DFPT Raman tensors and χ⁽²⁾ with their ground state, 2 runs (8 atoms): 40 min (4×4×4 k-mesh, 288-point k-mesh for the field's response in a reduced basis) and 63 min (5×5×5 k-mesh, 640-point k-mesh for the field's response in a reduced basis) on 16 vCPUs."]}}